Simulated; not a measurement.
{"formula": "ScRuPtGa", "space_group": "F-43m", "property": "band gap", "method": {"name": "HSE06, without phonons or spin–orbit coupling, but for the values that name the coupling", "program": "dft", "known_error": "In our tests HSE06 closed several narrow gaps, of up to 0.3 eV, and an optical one of 0.75 eV. A zero can also be false where the real crystal has a lower symmetry."}, "values": {"band_gap_eV": 0.0, "band_gap_with_spin_orbit_eV": 0.0}, "structure": {"cell": {"a": 6.235}, "sites": [["Sc", "4a", 0, 0, 0], ["Ru", "4c", 0.25, 0.25, 0.25], ["Pt", "4d", 0.75, 0.75, 0.75], ["Ga", "4b", 0.5, 0.5, 0.5]], "relaxed_in": "r²SCAN", "starting_structure": "a calculated one from the Open Quantum Materials Database"}, "ground_state": {"method": "r²SCAN", "program": "dft", "energy_above_hull_meV_per_atom": 0, "band_gap_eV": 0.0, "band_gap_with_spin_orbit_eV": 0.0, "magnetic_order": "none"}, "notes_on_the_results": {"notes": ["When HSE06 is made self-consistent with spin–orbit coupling, there is still no gap."]}, "run_times": {"this_property": ["HSE06 single point with band energies (4 atoms, 6×6×6 k-mesh, bands at 3 k-points): 11 s on 16 vCPUs (AMD EPYC).", "r²SCAN+SOC single point with band energies (4 atoms, 432 k-points, with a search for the band edges over many further k-points): 16 s on 4 vCPUs (AMD EPYC).", "HSE06+SOC single point with band energies (4 atoms, 6×6×6 k-mesh, bands at 3 k-points): 72 s on 16 vCPUs (AMD EPYC).", "Together these used 23 vCPU-minutes."]}}